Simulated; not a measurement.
{"formula": "Mg3FePd12", "space_group": "P4/mmm", "property": "plasma frequency and Fermi velocity", "method": {"name": "r²SCAN", "program": "The DFT code and BoltzTraP2 26.3.1", "known_error": "In our tests on 28 metals, its plasma frequencies missed the measured ones by 13% in the median and were mostly too high, most of all in the magnets Fe and FeSn, at 1.7 and 2.6 times the measured."}, "notes": ["The sums over the Fermi surface are at 300 K, without spin–orbit coupling. The plasma frequency is Drude's, unscreened. All electrons are taken to have one mean free path λ, which isn't calculated. Correlations that make electrons heavier are left out.", "These are the figures of the magnetic order that is given, and can change much with that order.", "The remaining notes are on the crystal's structure and ground state.", "r²SCAN puts the magnetic metals Cr, Fe and Co too low in energy beside many of their compounds, so one that has been made can seem unstable, most of all where that element is among its competing phases.", "r²SCAN can give a metal moments that are too large, or that the real one lacks, and can choose the wrong order."], "caution": "Some of these results are doubtful; see the notes after them.", "values": {"plasma_frequency_eV": 4.55, "rms_fermi_velocity_1e5_m_per_s": 3.52, "resistivity_times_mean_free_path_1e-16_ohm_m2": 10.7, "lowest_plasma_frequency_eV": 4.14, "highest_plasma_frequency_eV": 4.74, "resistivity_times_mean_free_path_along_best_axis_1e-16_ohm_m2": 9.83, "resistivity_times_mean_free_path_along_worst_axis_1e-16_ohm_m2": 13.2, "spin_polarisation_of_current_percent": 30}, "structure": {"cell": {"a": 3.912, "c": 15.667}, "sites": [["Mg", "1a", 0, 0, 0], ["Mg", "2g", 0, 0, 0.2525], ["Fe", "1b", 0, 0, 0.5], ["Pd", "1c", 0.5, 0.5, 0], ["Pd", "1d", 0.5, 0.5, 0.5], ["Pd", "2h", 0.5, 0.5, 0.2535], ["Pd", "4i", 0, 0.5, 0.1266], ["Pd", "4i", 0, 0.5, 0.3807]], "relaxed_in": "r²SCAN", "starting_structure": "a calculated one from the Alexandria database"}, "ground_state": {"method": "r²SCAN", "program": "dft", "energy_above_hull_meV_per_atom": 11, "magnetic_order": "ferromagnetic", "kind_of_order_is_decided_in_this_method": false}, "notes_on_the_results": {"notes": ["The plasma frequency is 4.74 eV in the ab plane and 4.14 along c, with a root mean square of 4.55.", "The resistivity times λ is 9.83 × 10⁻¹⁶ Ω m² in the ab plane and 13.2 along c, with a harmonic mean of 10.7.", "The mean plasma frequency is 3.67 eV for the majority spin and 2.69 eV for the minority spin, which add in squares. In these sums the two spins have 0.33 and 0.63 states per eV and atom, with root-mean-square velocities of 4.83 and 2.57 × 10⁵ m/s. With one relaxation time, the current's spin polarisation is 30%, in favour of the majority spin.", "A check of the slopes at some points suggests that the interpolation makes the plasma frequency about 5% too low.", "The remaining notes are on the crystal's structure and ground state.", "The magnetic order is undecided, since the lowest states are too close to rank with confidence."]}, "run_times": {"this_property": ["r²SCAN single point with band energies, 70 runs (16 atoms, 1,152 k-points, spin-polarised): from 54 s (bands at 98 k-points) to 4.0 min (bands at 294 k-points) on 16 vCPUs, summing to 1.8 h.", "BoltzTraP2, band interpolation and Boltzmann transport, 5 runs (16 atoms, 25 bands): from 10 s (44 irreducible k-points) to 35 s (1,467 irreducible k-points) on 4 vCPUs (AMD EPYC), summing to 95 s.", "BoltzTraP2, band interpolation and Boltzmann transport, 2 runs (16 atoms, 25 bands): 84 s (3,876 irreducible k-points) and 12 min (10,404 irreducible k-points) on 32 vCPUs.", "Together these used 36 vCPU-hours."]}}